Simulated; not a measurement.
{"formula": "Gd5Au2Sb", "space_group": "I4/mcm", "property": "relaxed structure and formation energy", "method": {"name": "r²SCAN", "program": "our DFT code", "known_error": "On alloys and other crystals with few anions or none in our tests, it missed measured formation enthalpies by 0.05 eV per atom and volumes by 1.5% on average. Its competing phases and elements may have used any of our builds. Put on one zero, their energies agreed within 0.13 meV per atom in nine of ten, but about one magnetic run in fifty ended in another state."}, "notes": ["A learned potential took the relaxation's first steps, and DFT finished it. No distortion of lower symmetry was looked for, except any that an order of spins or orbitals brings, so the crystal may be unstable against one.", "The values with spin–orbit coupling rest on a further run, with no atom moved and the spins started along c. All the others leave it out. In our tests on six compounds, our DFT code and VASP differed by 0.01 eV per atom on average in the coupling's effect on the formation energy.", "The hull is built from a list of measured and predicted phases of these elements, in the same method. Most of those were relaxed by a learned potential and then loosely by DFT, which in a few left the potential's cell as it was.", "In our tests the cohesive energies of 22 transition metals missed by 0.4 eV per atom on average, and a compound carries its elements' errors in proportion.", "The states at the Fermi level are averaged over about 0.1 eV.", "A label such as Gd1 counts that element's sites, in the structure's order.", "The formation energy is relative to ferromagnetic hcp Gd, fcc Au and rhombohedral Sb.", "Our list of phases has no other structure of this formula, so none was compared.", "r²SCAN can choose the wrong magnetic order in a metal."], "structure": {"cell": {"a": 7.901, "c": 13.987}, "sites": [["Gd", "4c", 0, 0, 0], ["Gd", "16l", 0.1624, 0.6624, 0.1447], ["Au", "8h", 0.3691, 0.8691, 0], ["Sb", "4a", 0, 0, 0.25]], "relaxed_in": "r²SCAN", "before_relaxation": {"source": "a calculated one from the Open Quantum Materials Database", "space_group": "I4/mcm", "cell": {"a": 8.117, "c": 13.164}, "sites": [["Gd", "4c", 0, 0, 0], ["Gd", "16l", 0.1557, 0.6557, 0.144], ["Au", "8h", 0.3632, 0.8632, 0], ["Sb", "4a", 0, 0, 0.25]]}}, "values": {"formation_energy_eV_per_atom": -0.815, "energy_above_hull_meV_per_atom": 12, "cohesive_energy_eV_per_atom": 4.5, "band_gap_eV": 0.0, "states_at_fermi_level_per_eV_per_atom": 0.91, "unenhanced_sommerfeld_coefficient_mJ_per_K2_per_mol_of_atoms": 2.14, "density_g_per_cm3": 9.9, "volume_Å3_per_atom": 27.29, "magnetic_order": "ferromagnetic", "kind_of_order_is_decided_in_this_method": true, "net_moment_μB_per_formula_unit": 40.29, "formation_energy_with_spin_orbit_eV_per_atom": -0.838, "band_gap_with_spin_orbit_eV": 0.0, "states_at_fermi_level_with_spin_orbit_per_eV_per_atom": 0.93, "dimensions_of_bonding": 3, "is_polar": false, "nearest_neighbours_Å": {"Au–Au": 2.93, "Gd–Au": 3.07, "Gd–Sb": 3.31}, "neighbours": {"Gd1": "4 Au at 3.09 Å, 2 Sb at 3.50 Å and 8 Gd at 3.59 Å", "Gd2": "3 Au (1 at 3.07 and 2 at 3.09 Å), 2 Sb at 3.31 Å and 6 Gd at 3.54 to 3.91 Å", "Au": "1 Au at 2.93 Å and 8 Gd (2 at 3.07 and 6 at 3.09 Å)", "Sb": "10 Gd (8 at 3.31 and 2 at 3.50 Å)"}, "lowest_mixture_of_other_formulas": [{"formula": "Gd2Au", "space_group": "Pnma", "share_of_atoms": 0.375, "formation_energy_eV_per_atom": -0.615, "structure_is_by_analogy": true}, {"formula": "Gd2Sb", "space_group": "I4/mmm", "share_of_atoms": 0.375, "formation_energy_eV_per_atom": -1.002, "structure_is_by_analogy": true}, {"formula": "GdAu", "space_group": "Cmcm", "share_of_atoms": 0.25, "formation_energy_eV_per_atom": -0.883, "structure_is_by_analogy": true}], "energy_above_that_mixture_meV_per_atom": 12}, "run_times": {"relaxation_and_ground_state": ["Our DFT code, r²SCAN single point, 2 runs (16 atoms, 3×3×3 k-mesh, spin-polarised): 21 to 37 s each on 4 vCPUs (AMD EPYC).", "Our DFT code, r²SCAN single point, 21 runs (spin-polarised): from 14 s (16 atoms, 5×5×5 k-mesh, light settings) to 3.7 min (64 atoms, 50 k-points) on 16 vCPUs (AMD EPYC), summing to 23 min.", "Our DFT code, r²SCAN relaxation, 6 runs (spin-polarised): from 28 s (16 atoms, 5×5×5 k-mesh, 2 steps) to 4.8 min (32 atoms, 75 k-points, 8 steps) on 16 vCPUs (AMD EPYC), summing to 12 min.", "Our DFT code, r²SCAN single point with band energies (16 atoms, 200 k-points, bands at 70 k-points, spin-polarised): 56 s on 16 vCPUs (AMD EPYC).", "Our DFT code, r²SCAN single point with density of states (16 atoms, 75 k-points, 600-point k-mesh for the density of states, spin-polarised): 39 s on 16 vCPUs (AMD EPYC).", "Our DFT code, r²SCAN+SOC single point with density of states (16 atoms, 75 k-points, 600-point k-mesh for the density of states): 1.8 min on 16 vCPUs (AMD EPYC).", "Together these used 10 vCPU-hours."]}}